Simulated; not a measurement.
{"formula": "BaRhAl11", "space_group": "C2/m", "property": "electric field gradients and quadrupole couplings", "method": {"name": "r²SCAN", "program": "dft", "known_error": "In our tests on 74 crystals, 83 quadrupole couplings of various elements lay typically 10% from the measured ones, and within 25% four times in five, though small ones can be far off."}, "notes": ["The gradients are for atoms at rest. Vzz is the tensor's principal value of largest size. A coupling is the size of eQVzz/h, for the isotope's tabulated quadrupole moment Q (Stone, IAEA, INDC(NDS)-0833, 2021). A site's number counts its element's sites in the structure's order."], "caution": "Some of these results are doubtful; see the notes after them.", "structure": {"cell": {"a": 5.2, "b": 12.895, "c": 7.364, "beta": 109.74}, "sites": [["Ba", "2a", 0, 0, 0], ["Rh", "2d", 0, 0.5, 0.5], ["Al", "2c", 0, 0, 0.5], ["Al", "4e", 0.25, 0.25, 0], ["Al", "8j", 0.1161, 0.3853, 0.2447], ["Al", "8j", 0.1817, 0.1755, 0.3609]], "relaxed_in": "r²SCAN", "starting_structure": "a calculated one from the Alexandria database"}, "values": {"sites": {"Ba": {"Vzz_1e21_V_per_m2": -2.33, "asymmetry": 0.28, "isotope": "137Ba", "quadrupole_coupling_size_MHz": 13.3, "highest_NQR_line_MHz": 6.73}, "Rh": {"Vzz_1e21_V_per_m2": -1.43, "asymmetry": 0.36}, "Al1": {"Vzz_1e21_V_per_m2": -1.98, "asymmetry": 0.43, "Vzz_axis": "along a (towards a neighbouring Rh)", "isotope": "27Al", "quadrupole_coupling_size_MHz": 7.03, "highest_NQR_line_MHz": 2.04}, "Al2": {"Vzz_1e21_V_per_m2": 1.2, "asymmetry": 0.83, "Vzz_axis": "at 89° to its shortest bond (to Al)", "isotope": "27Al", "quadrupole_coupling_size_MHz": 4.26, "highest_NQR_line_MHz": 1.16}, "Al3": {"Vzz_1e21_V_per_m2": 1.97, "asymmetry": 0.57, "Vzz_axis": "at 86° to its shortest bond (to Rh)", "isotope": "27Al", "quadrupole_coupling_size_MHz": 6.98, "highest_NQR_line_MHz": 1.98}, "Al4": {"Vzz_1e21_V_per_m2": -1.2, "asymmetry": 0.55, "Vzz_axis": "at 40° to its shortest bond (to Al)", "isotope": "27Al", "quadrupole_coupling_size_MHz": 4.27, "highest_NQR_line_MHz": 1.22}}}, "ground_state": {"method": "r²SCAN", "program": "dft", "energy_above_hull_meV_per_atom": 77, "magnetic_order": "none"}, "notes_on_the_results": {"notes": ["By Löwdin's projections, Al1's p orbital along the axis of Vzz holds 0.79 electrons, and the two across it 0.70 each on average; Al3's p orbital along the axis of Vzz holds 0.65 electrons, and the two across it 0.73 each on average; Al4's p orbital along the axis of Vzz holds 0.72 electrons, and the two across it 0.65 each on average. These counts move charge from anions to cations, so they compare only between sites with like neighbours, and to about 0.03 electron. In our tests an imbalance of under 0.2 electron followed the gradient poorly.", "At Ba and Rh, a coarser mesh of k-points may change the gradient by up to a quarter, or by 0.04 × 10²¹ V/m² where it is small.", "Where the asymmetry is near 1, Vzz's sign and axis say little."]}, "run_times": {"this_property": ["r²SCAN single point with electric field gradients, 2 runs (13 atoms): 11 s (384 k-points) and 18 s (900 k-points) on 16 vCPUs (Intel Xeon).", "r²SCAN single point (13 atoms, 384 k-points): 12 s on 16 vCPUs (AMD EPYC).", "Together these used 11 vCPU-minutes."]}}